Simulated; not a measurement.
{"material": "amorphous In₇₆Ga₁₂Sn₁₂ oxide", "family": "amorphous oxide semiconductors", "design": {"base": "In", "second": "Sn", "second_percent": 12, "third": "Ga", "third_percent": 12, "fourth": null, "fourth_percent": 0}, "nominal_atomic_percent": {"Ga": 4.69, "In": 29.69, "O": 60.94, "Sn": 4.69}, "method": "One cell of this glass, which learned potentials quenched from the melt and DFT then relaxed. One cell's values scatter about the glass's. Springs kept the hot anions from pairing. So fast a quench leaves more disorder than a real glass has, and the composition may really crystallise or unmix. VASP then calculated the cells in r²SCAN+rVV10 at one k-point, without spin. A cell counts as relaxed if no force is over 0.15 eV/Å. A learned potential proposes how the ions follow a strain or a field, and directions in which it slides are pinned. That can leave one cell's modulus a fifth too high. The moduli are Voigt's averages, an upper bound. Neighbours are counted within 1.32 times the cation's usual distance to its three nearest anions, and their means are over the cations. The mean bond length averages each kind of bond's median. The formation energy is from the elements' crystals and molecules, whose runs had their own cutoff and k-meshes, with no correction. The electrons' responses are plain r²SCAN's. ε∞ is from our DFT code, by perturbation theory on a 3×3×3 mesh, with the cells as VASP had relaxed them. The ions' part of κ is VASP's, with Born charges from a finite field at one k-point. The spectrum is VASP's, of independent electrons on a 3×3×3 mesh, with the empty bands raised by HSE06's shift. Tauc's line is fitted where α is 30,000 to 200,000 per cm, and no gap is given where it ends well below the cells' lowest transitions. The index is at 633 nm, from our DFT code's ε∞, with that spectrum's dispersion.", "check_against_measurements": {"summary": "Against measurements on dense films and bulk glasses of oxides and oxynitrides, this method's mean error, and its root-mean-square error in a change, were: density 1% low and 5% (45 cases); Young's modulus 18% low and 21% (29 cases); index 1% high and 3% (34 cases); dielectric constant κ 3% low and 37% (76 cases); Tauc gap 13% low and 23% (31 cases, and 1 with no value). Over amorphous materials of all sorts, they were 1% high and 2% for 50 bond lengths, and 1% high and 13% for 53 coordination numbers. No formation energy or thermal conductivity was compared. Those cases had ε∞ from VASP's finite field at one k-point, so the index and κ with our DFT code's ε∞ haven't been compared with measurements.", "properties": {"density": {"bar": "met", "least_change_taken_as_resolved": "12%"}, "Young's modulus": {"bar": "missed, with an error in a change of 21% (23% among films), against a bar of 11% and 64% for predicting no change", "least_change_taken_as_resolved": "26%"}, "refractive index": {"bar": "missed, with an error in a change of 4.1% among films, against a bar of 3.5% and 19% for predicting no change", "least_change_taken_as_resolved": "7%"}, "dielectric constant κ": {"bar": "missed, with an error in a change of 37% (45% among films), against a bar of 15% and 90% for predicting no change", "least_change_taken_as_resolved": "57%"}, "mean bond length": {"bar": "missed, with an error in a change of 2.7% among films, against a bar of 2% and 22% for predicting no change", "least_change_taken_as_resolved": "4%"}, "mean coordination number": {"bar": "missed, with an error in a change of 13% (15% among films), against a bar of 10% and 69% for predicting no change", "least_change_taken_as_resolved": "17%"}}}, "atoms_in_the_cell": {"Ga": 4, "In": 30, "O": 61, "Sn": 5}, "density_g_per_cm3": 6.659, "youngs_modulus_gpa": 105.631, "mean_coordination": 5.59, "mean_bond_length_angstrom": 2.124, "formation_energy_ev_per_atom": -1.801, "static_dielectric_constant": 15.259, "refractive_index": 2.163, "bulk_modulus_gpa": 111.873, "shear_modulus_gpa": 39.337, "electronic_dielectric_constant": 4.406, "hse06_gap_between_levels_at_gamma_ev": 1.653, "failures": [], "structure_from_the_learned_potential": {"cubic_cell_side_angstrom": 10.985, "positions_angstrom": {"Ga": [[9.401, 9.255, 8.892], [3.159, 10.085, 0.518], [2.678, 4.259, 0.076], [1.325, 10.288, 3.782]], "In": [[4.523, 8.355, 3.1], [0.809, 8.478, 6.641], [1.956, 1.68, 1.299], [3.485, 3.329, 5.638], [9.678, 7.904, 3.983], [6.195, 2.697, 3.243], [5.249, 1.731, 0.431], [9.208, 6.742, 0.348], [0.862, 6.56, 9.741], [6.188, 5.206, 0.434], [8.323, 2.76, 5.746], [7.568, 10.678, 3.38], [3.679, 6.801, 5.617], [3.798, 4.97, 2.781], [4.21, 0.254, 4.971], [9.053, 1.774, 0.85], [1.291, 7.221, 2.146], [8.959, 5.748, 8.105], [0.895, 1.183, 6.395], [3.403, 5.325, 8.374], [7.075, 9.176, 6.234], [3.42, 1.709, 8.635], [0.677, 0.153, 9.661], [6.432, 7.135, 8.526], [10.763, 3.329, 9.368], [6.27, 3.609, 8.15], [10.273, 9.686, 1.095], [6.679, 5.872, 5.287], [3.747, 9.096, 8.417], [3.891, 7.168, 0.115]], "O": [[2.297, 3.708, 1.893], [10.297, 6.424, 2.367], [1.143, 1.105, 3.195], [0.082, 7.884, 0.2], [10.091, 1.704, 5.386], [4.545, 9.22, 10.583], [4.191, 3.442, 7.644], [2.368, 5.304, 6.457], [0.221, 7.078, 5.177], [8.083, 5.181, 1.204], [0.08, 6.661, 7.718], [0.179, 2.035, 0.046], [0.164, 9.497, 8.311], [7.188, 1.891, 7.29], [4.367, 2.145, 4.146], [2.974, 8.514, 1.539], [3.821, 0.575, 1.396], [8.139, 6.571, 3.938], [8.664, 7.626, 9.332], [0.741, 10.3, 5.522], [5.639, 1.865, 9.364], [8.708, 2.243, 9.776], [2.875, 8.477, 6.612], [0.988, 1.774, 8.355], [10.219, 4.102, 7.388], [7.556, 4.51, 6.709], [8.251, 10.253, 7.825], [5.733, 9.032, 7.918], [3.174, 2.471, 10.591], [8.401, 8.531, 1.125], [9.701, 10.55, 10.223], [2.839, 7.307, 9.211], [3.116, 9.881, 3.883], [4.991, 6.148, 7.316], [9.284, 0.17, 2.163], [2.828, 10.765, 9.299], [9.817, 3.184, 2.364], [4.639, 4.864, 4.73], [7.445, 4.122, 4.081], [8.565, 9.427, 4.736], [10.068, 5.295, 9.977], [4.293, 5.089, 10.342], [4.97, 6.488, 1.85], [3.107, 1.162, 6.533], [7.722, 7.168, 6.816], [7.056, 5.131, 9.328], [6.174, 7.285, 10.615], [5.962, 10.3, 4.925], [0.281, 9.003, 2.927], [1.408, 3.116, 5.312], [1.692, 4.518, 9.42], [2.088, 6.027, 0.606], [7.454, 1.502, 4.341], [2.774, 6.681, 3.613], [7.01, 1.734, 1.537], [5.192, 3.692, 1.624], [6.02, 9.6, 2.23], [1.339, 10.608, 0.624], [6.89, 10.846, 10.552], [5.448, 7.584, 4.831], [10.256, 4.465, 4.588]], "Sn": [[7.525, 0.811, 8.933], [6.583, 9.106, 0.397], [8.954, 4.984, 3.013], [0.014, 2.643, 3.877], [0.391, 5.233, 6.136]]}}, "structure_relaxed_by_dft": {"cubic_cell_side_angstrom": 10.969, "positions_angstrom": {"Ga": [[9.386, 9.24, 8.882], [3.156, 10.067, 0.511], [2.659, 4.244, 0.082], [1.325, 10.265, 3.773]], "In": [[4.524, 8.346, 3.1], [0.804, 8.472, 6.626], [1.954, 1.666, 1.293], [3.495, 3.318, 5.635], [9.653, 7.908, 3.965], [6.186, 2.699, 3.247], [5.246, 1.731, 0.44], [9.194, 6.73, 0.343], [0.857, 6.548, 9.72], [6.176, 5.194, 0.43], [8.333, 2.764, 5.742], [7.558, 10.687, 3.376], [3.67, 6.787, 5.61], [3.794, 4.959, 2.782], [4.203, 0.243, 4.972], [9.046, 1.776, 0.853], [1.289, 7.207, 2.15], [8.938, 5.73, 8.093], [0.898, 1.192, 6.379], [3.396, 5.314, 8.366], [7.067, 9.168, 6.217], [3.424, 1.702, 8.629], [0.674, 0.156, 9.646], [6.42, 7.14, 8.518], [10.741, 3.321, 9.35], [6.261, 3.605, 8.14], [10.261, 9.675, 1.096], [6.67, 5.866, 5.28], [3.736, 9.088, 8.403], [3.884, 7.156, 0.118]], "O": [[2.279, 3.69, 1.914], [10.283, 6.404, 2.34], [1.144, 1.099, 3.186], [0.082, 7.883, 0.177], [10.095, 1.713, 5.349], [4.546, 9.194, 10.557], [4.188, 3.438, 7.639], [2.358, 5.296, 6.462], [0.217, 7.071, 5.154], [8.065, 5.167, 1.199], [0.063, 6.66, 7.702], [0.179, 2.036, 0.048], [0.171, 9.489, 8.303], [7.197, 1.892, 7.283], [4.364, 2.132, 4.145], [2.961, 8.493, 1.54], [3.822, 0.57, 1.4], [8.12, 6.576, 3.927], [8.632, 7.616, 9.328], [0.744, 10.285, 5.522], [5.626, 1.863, 9.353], [8.696, 2.252, 9.758], [2.87, 8.46, 6.605], [0.983, 1.779, 8.341], [10.211, 4.084, 7.362], [7.552, 4.509, 6.702], [8.235, 10.239, 7.808], [5.718, 9.036, 7.89], [3.166, 2.459, 10.58], [8.399, 8.518, 1.135], [9.668, 10.55, 10.211], [2.829, 7.295, 9.197], [3.119, 9.856, 3.87], [4.987, 6.14, 7.313], [9.279, 0.176, 2.17], [2.822, 10.748, 9.304], [9.796, 3.185, 2.356], [4.644, 4.851, 4.729], [7.434, 4.126, 4.069], [8.564, 9.433, 4.738], [10.046, 5.28, 9.956], [4.285, 5.073, 10.328], [4.967, 6.476, 1.857], [3.106, 1.151, 6.538], [7.718, 7.166, 6.806], [7.045, 5.122, 9.321], [6.173, 7.266, 10.61], [5.941, 10.257, 4.889], [0.277, 8.98, 2.918], [1.429, 3.121, 5.286], [1.681, 4.508, 9.399], [2.085, 6.011, 0.614], [7.423, 1.504, 4.37], [2.754, 6.651, 3.622], [7.009, 1.718, 1.548], [5.178, 3.685, 1.617], [6.019, 9.577, 2.226], [1.325, 10.589, 0.627], [6.854, 10.824, 10.521], [5.442, 7.565, 4.828], [10.253, 4.474, 4.571]], "Sn": [[7.525, 0.811, 8.921], [6.584, 9.089, 0.402], [8.939, 4.984, 3.005], [0.043, 2.663, 3.848], [0.385, 5.24, 6.121]]}}, "run_times": ["r²SCAN response to a field in our DFT code, 4 runs (97 to 100 atoms): 27 to 30 s each on one H100."]}